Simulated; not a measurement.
{"formula": "BaNd2PdO5", "space_group": "P4/mbm", "property": "band gap under pressure", "method": {"name": "r²SCAN, from cells of slightly less and more volume with the shape and atoms relaxed, at 0 K", "program": "our DFT code", "known_error": "In our tests of r²SCAN on nine mostly stiff crystals without moments, the gap's dE/d ln V was on average 1.0 eV from the measured one and its dE/dP 7 meV per GPa, though a soft crystal's error per GPa can be many times that; none of those tests used our PAW files with 4f in the core."}, "notes": ["With 4f held in the core, the band edges are those of the other electrons, and the real crystal may have a 4f level between them.", "The remaining notes are on the crystal's structure and ground state.", "Nd is calculated as trivalent, with its 4f electrons held in the core, so their moment and levels are left out. Its PAW file is pslibrary's, regenerated with an added f projector that was set by agreement with VASP.", "The gap in r²SCAN is usually too narrow, but the 4f levels that are left out, above all Pr's and Tb's, can really lie inside a wide gap, and make the real one narrower still."], "values": {"gap_slope_with_pressure_meV_per_GPa": 23.7, "gap_slope_with_log_volume_eV": -3.17, "least_direct_gap_slope_with_log_volume_eV": -2.72, "hydrostatic_bulk_modulus_GPa": 134}, "structure": {"cell": {"a": 6.763, "c": 5.92}, "sites": [["Ba", "2a", 0, 0, 0], ["Nd", "4h", 0.1725, 0.6725, 0.5], ["Pd", "2d", 0, 0.5, 0], ["O", "2b", 0, 0, 0.5], ["O", "8k", 0.3594, 0.8594, 0.25]], "relaxed_in": "r²SCAN", "starting_structure": "a measured one from the Crystallography Open Database"}, "ground_state": {"method": "r²SCAN", "program": "our DFT code", "energy_above_hull_meV_per_atom": 0, "band_gap_eV": 2.7, "magnetic_order_without_4f_moments": "none"}, "notes_on_the_results": {"notes": ["With 2% less and more volume (steps of 0.02 in ln V), and the shape and atoms relaxed, the pressure changes by +2.79 and −2.57 GPa, which is a bulk modulus of 134 GPa. Each 1% of volume changes a by 0.35% and c by 0.29%.", "The r²SCAN gap changes by +63 meV when squeezed and by −64 meV when stretched, so dE/d ln V is −3.17 eV and dE/dP is 23.7 meV per GPa.", "The least direct gap changes by +53 meV when squeezed and by −56 meV when stretched, so its dE/d ln V is −2.72 eV and its dE/dP is 20.3 meV per GPa."]}, "run_times": {"this_property": ["Our DFT code, r²SCAN relaxation in a fixed cell, 5 runs (18 atoms, 144 k-points): from 12 s (1 step) to 20 s (4 steps) on 16 vCPUs (AMD EPYC), summing to 79 s.", "Our DFT code, r²SCAN single point with band energies, 3 runs (18 atoms, 36 k-points, bands at 33 k-points): 17 to 18 s each on 4 vCPUs (AMD EPYC), summing to 53 s.", "Together these used 25 vCPU-minutes."]}}